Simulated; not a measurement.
{"formula": "CaNi5", "space_group": "P6/mmm", "property": "magnetic ground state among collinear orders", "method": {"name": "r²SCAN", "program": "dft", "known_error": "On metals of V to Ni other than oxides and halides in our tests, it told rightly whether a magnet has a net moment or is an antiferromagnet in 82 of 96, made strong magnets' net moments 14% too large on average, and gave moments to 13 of 22 that have no magnetic order."}, "notes": ["The moments are spins alone, and a site's is that within a sphere whose radius is about 0.4 of its atom's shortest bond.", "A label such as Ni1 counts that element's sites, in the structure's order.", "Moments that are too large can reverse the polarisation's sign, as they do in iron.", "In our tests r²SCAN made most magnetic metals' net moments too large, a few by over half. A weak moment can be several times too large, and even a large one may not be real."], "caution": "Some of these results are doubtful; see the notes after them.", "values": {"magnetic_order": "ferromagnetic", "kind_of_order_is_decided_in_this_method": true, "net_moment_μB_per_formula_unit": 2.58, "magnetisation_T": 0.37, "site_moments_μB": {"Ca": -0.05, "Ni1": 0.57, "Ni2": 0.62}, "spin_polarisation_at_fermi_level_percent": -69, "list_of_orders": [{"order": "parallel spins", "energy_meV_per_magnetic_atom": 0}, {"order": "spins opposed in 1/3 of the Ni1–Ni1 pairs at 2.82 Å and none of the Ni2–Ni2 pairs at 3.89 Å (0.5 μB on only 4/5 of the Ni)", "energy_meV_per_magnetic_atom": 30}, {"order": "spins opposed in all of the Ni2–Ni2 pairs at 3.89 Å (0.5 μB on only 3/5 of the Ni)", "energy_meV_per_magnetic_atom": 36}]}, "structure": {"cell": {"a": 4.88, "c": 3.891}, "sites": [["Ca", "1a", 0, 0, 0], ["Ni", "2c", "1/3", "2/3", 0], ["Ni", "3g", 0.5, 0, 0.5]], "relaxed_in": "r²SCAN", "starting_structure": "a calculated one from the Materials Project"}, "ground_state": {"method": "r²SCAN", "program": "dft", "energy_above_hull_meV_per_atom": 1}, "notes_on_the_results": {"notes": ["By their coarse meshes of k-points, the list's energies can be several meV off.", "The polarisation is averaged over about 0.1 eV, and is negative since it favours the minority spin.", "This is the lowest state found from 11 collinear starts. The list's distances and energies, per Ni, are from rougher runs with fewer k-points, on the structure relaxed from parallel spins. With the two compared states relaxed and with the full k-points, the best other state lies 30 meV per Ni higher. The list leaves out further states, from +42 up."]}}